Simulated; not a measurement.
{"formula": "Fe15Ge8O36", "space_group": "P-1", "property": "a calculation that gave no result", "of": {"calculation": "a Mössbauer calculation", "settings": {"element": "Fe"}}, "method": {"name": "a Mössbauer calculation, for the crystal as relaxed in r²SCAN+U (U = 2.5 eV on Fe)", "program": "dft"}, "notes": ["The remaining notes are on the crystal's structure and ground state.", "In our tests on oxides, the gap in r²SCAN with a U missed measured ones by 0.5 eV on average, and was about as often too wide as too narrow.", "r²SCAN+U can choose the wrong magnetic order, or give one to a crystal that really has none."], "structure": {"cell": {"a": 7.835, "b": 9.008, "c": 10.486, "alpha": 65.99, "beta": 81.51, "gamma": 79.33}, "sites": [["Fe", "1a", 0, 0, 0], ["Fe", "2i", 0.037, 0.7637, 0.8025], ["Fe", "2i", 0.1651, 0.727, 0.4849], ["Fe", "2i", 0.1896, 0.0461, 0.488], ["Fe", "2i", 0.1907, 0.3883, 0.4881], ["Fe", "2i", 0.2544, 0.0891, 0.7503], ["Fe", "2i", 0.3088, 0.4382, 0.9994], ["Fe", "2i", 0.3374, 0.7761, 0.0067], ["Ge", "2i", 0.0084, 0.4102, 0.8067], ["Ge", "2i", 0.317, 0.0225, 0.1774], ["Ge", "2i", 0.4764, 0.7487, 0.6943], ["Ge", "2i", 0.4787, 0.4093, 0.6917], ["O", "2i", 0.0247, 0.5077, 0.6188], ["O", "2i", 0.0467, 0.8583, 0.6052], ["O", "2i", 0.0905, 0.1851, 0.5974], ["O", "2i", 0.1103, 0.2082, 0.8589], ["O", "2i", 0.1112, 0.5347, 0.8581], ["O", "2i", 0.1446, 0.885, 0.8701], ["O", "2i", 0.1987, 0.2226, 0.1249], ["O", "2i", 0.2025, 0.5852, 0.1092], ["O", "2i", 0.2232, 0.9122, 0.1091], ["O", "2i", 0.2785, 0.9364, 0.3607], ["O", "2i", 0.3072, 0.5857, 0.3874], ["O", "2i", 0.3064, 0.2554, 0.3759], ["O", "2i", 0.3638, 0.9474, 0.6288], ["O", "2i", 0.3624, 0.3017, 0.6362], ["O", "2i", 0.3842, 0.6217, 0.6347], ["O", "2i", 0.4566, 0.6562, 0.8791], ["O", "2i", 0.459, 0.9737, 0.868], ["O", "2i", 0.4676, 0.3309, 0.8743]], "relaxed_in": "r²SCAN+U (U = 2.5 eV on Fe)", "starting_structure": "a calculated one from the Materials Project"}, "ground_state": {"method": "r²SCAN+U", "program": "dft", "energy_above_hull_meV_per_atom": 19, "magnetic_order": "antiferromagnetic"}, "notes_on_the_results": {"notes": ["It was stopped before it finished."]}, "run_times": {"this_calculation": ["r²SCAN single point (118 atoms, 12 k-points, spin-polarised): 17 min on 16 vCPUs (AMD EPYC).", "r²SCAN single point, unfinished (118 atoms, 84 k-points, spin-polarised): 5.0 h on 32 vCPUs (AMD EPYC).", "Together these used 165 vCPU-hours."]}}